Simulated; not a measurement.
{"formula": "CaNi2Si3", "space_group": "Cmcm", "property": "optical response and colour of a metal", "method": {"name": "r²SCAN", "program": "dft", "known_error": "In our tests on 21 metals, its reflectance near 633 nm missed the measured one by 4 percentage points in the median, but by 19 to 28 in copper, TiN and AuAl₂, and in an earlier test by 38 in VN."}, "notes": ["The spectrum is that of independent particles, without local fields or spin–orbit coupling. The free electrons' damping isn't calculated, but taken as 0.1 eV. The transitions between bands are smeared by 0.1 eV, and their lifetimes, which would smooth peaks and dips, are left out.", "A reflectance is a flat surface's at normal incidence, and the colour is that of its mirror reflection in daylight. They and ε are means over polarisations. The film is free-standing and has that mean ε, and the sunlight is AM1.5G. The sphere is far smaller than the wavelength, and a value for a range is a mean over photon energy.", "The lowest plasmon is taken as the first energy at which ε₁ rises through zero with an ε₂ under 2, or under 5 if that zero is sharp. The strongest peak of energy loss can lie far higher. Over 8 eV ε₁ often grazes zero, so the plasmon can be many eV wide, and another zero could have counted. Its energy hasn't been tested against measurement."], "values": {"unscreened_plasma_energy_of_free_electrons_eV": 2.36, "least_unscreened_plasma_energy_over_polarisations_eV": 1.95, "polarisation_of_plasmon_and_onset": "along c", "lowest_plasmon_eV": 17.12, "interband_onset_eV": null, "reflectance_percent": {"450 nm": 48, "550 nm": 54, "633 nm": 56, "650 nm": 56}, "permittivity_at_633_nm": {"ε1": 0.56, "ε2": 23}, "interband_ε2": {"0.5 eV": 45, "0.75 eV": 47, "1 eV": 39, "1.25 eV": 34, "1.5 eV": 29, "2 eV": 23, "3 eV": 14, "5 eV": 9.1}, "colour_CIELAB": {"L*": 78, "a*": 0, "b*": 6, "C*": 6}, "sunlight_absorbed_by_an_opaque_piece_percent": 44, "daylight_through_a_10_nm_film_percent": 24, "width_of_hyperbolic_range_eV": 0.0, "absorption_of_a_small_sphere_in_water_um2_per_um3": {"400 to 700 nm": 15, "700 to 1350 nm": 4.5}, "mean_interband_ε2_from_800_to_2500_nm": 39}, "structure": {"cell": {"a": 9.717, "b": 7.402, "c": 4.894}, "sites": [["Ca", "4c", 0, 0.1568, 0.25], ["Ni", "8e", 0.3057, 0, 0], ["Si", "4c", 0, 0.5803, 0.25], ["Si", "8g", 0.1949, 0.7806, 0.25]], "relaxed_in": "r²SCAN", "starting_structure": "a calculated one from the Alexandria database"}, "ground_state": {"method": "r²SCAN", "program": "dft", "energy_above_hull_meV_per_atom": 71, "magnetic_order": "none"}, "notes_on_the_results": {"notes": ["The free electrons' plasma energy is 2.36 eV (2.5 along a, 1.9 along b and 2.6 along c). The plasmon is given for light polarised along c, where the crystal conducts best. That polarisation's ε₁ first rises through zero at 0.39 eV, but with an ε₂ of 47 that is too damped to count as a plasmon. The lowest zero that is sharp, or has little loss, is the plasmon at 17.12 eV.", "For light polarised along c, the ε₂ of the transitions between bands is already over 1 at 0.3 eV, the lowest energy that is looked at, so no onset is given. A clear window, in which it stays under 1 just above the plasmon, is looked for only where the plasmon lies under 5 eV.", "At 633 nm, by axis, ε is −4.1 + 25i along a, −1.4 + 23i along b and 7.2 + 21i along c. Depending on the polarisation, it reflects 60% along a, 57% along b and 50% along c, a contrast of 10 points.", "The absorption of a small sphere of it in water has no strong, clear peak between 0.5 and 5 eV, but rises to 50 μm² per μm³ by 5 eV. The sphere's plasmon needs ε₁ near −3.5 and a small ε₂.", "From 2.29 eV to 5.74 eV, ε₁ is negative for one polarisation and positive for another, and that is the widest of several such stretches. But to count as hyperbolic it has to be larger in size than ε₂ in both, and no such range is 0.05 eV wide. Within that stretch it comes nearest at 3.71 eV, where ε is −1.4 + 11i along a, −3.4 + 12i along b and 2.5 + 8.4i along c.", "The remaining notes are on the crystal's structure and ground state.", "Another structure of this formula, one from Alexandria in space group C2/m, lies 16 meV per atom below the crystal."]}, "run_times": {"this_property": ["r²SCAN single point with independent-particle optics (12 atoms, 360 k-points, 180-point k-mesh for the optics, 144 bands, k·p interpolation between the k-points): 1.7 min on 4 vCPUs (Intel Xeon)."]}}